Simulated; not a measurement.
{"formula": "HfZr3O8", "space_group": "P-1", "property": "vacancy", "of": {"defect": "Zr vacancy", "site": ["Zr", "2i", 0.224, 0.7095, 0.5214], "charge": 0}, "method": {"name": "r²SCAN supercell, relaxed in a fixed cell", "program": "dft", "known_error": "In 25 pure metals the vacancy's energy was 0.3 eV from the measured one on average and up to 1.1 eV off, and five vacancies other than O's in compounds with a gap were 0.2 to 1.1 eV too low; no alloy or metallic compound was checked, and of magnetic compounds only two oxides, whose O vacancies were 0.3 and 0.9 eV too high."}, "notes": ["Those differ slightly, which adds to the error of any difference between the runs, and can by itself fail a check.", "It is in a supercell of 96 atoms that repeats every 10.6 Å.", "In the compound the chemical potential of Zr is at most its element's, and wherever it is lower, the vacancy costs less by as much.", "Only the neutral defect was calculated, though in a crystal with a gap a charged one may cost less.", "An element's sites are numbered in the order in which the structure lists them.", "The values leave out spin–orbit coupling.", "The remaining notes are on the crystal's structure and ground state.", "The gap in r²SCAN is typically 20 to 30% too narrow, by our tests."], "values": {"formation_energy_with_its_atom_put_in_its_element_eV": 15.12, "element_as": "ω-Zr (space group P6/mmm, lower in r²SCAN than its usual form)", "change_of_net_moment_muB": 0.0}, "structure": {"cell": {"a": 5.144, "b": 5.322, "c": 10.43, "alpha": 89.94, "beta": 89.92, "gamma": 80.59}, "sites": [["Hf", "2i", 0.2236, 0.2091, 0.2291], ["Zr", "2i", 0.2233, 0.2091, 0.7292], ["Zr", "2i", 0.2245, 0.7098, 0.021], ["Zr", "2i", 0.224, 0.7095, 0.5214], ["O", "2i", 0.0488, 0.9766, 0.8782], ["O", "2i", 0.0497, 0.4786, 0.8709], ["O", "2i", 0.052, 0.9795, 0.3781], ["O", "2i", 0.0527, 0.4774, 0.3706], ["O", "2i", 0.4295, 0.3435, 0.583], ["O", "2i", 0.4305, 0.3447, 0.0842], ["O", "2i", 0.4308, 0.8467, 0.1667], ["O", "2i", 0.4322, 0.8427, 0.6669]], "relaxed_in": "r²SCAN", "starting_structure": "an ordered model of a disordered alloy, made by putting other elements into a structure from the Materials Project or the Crystallography Open Database and relaxing it with the learned potential PET-OMat"}, "ground_state": {"method": "r²SCAN", "program": "dft", "energy_above_hull_meV_per_atom": 0, "magnetic_order": "none"}, "notes_on_the_results": {"notes": ["Of the sites that DFT relaxed, the cheapest is Zr3. With no atom moved, it would take 20.29 eV in a run without spin, and perhaps far less with spin.", "Relaxing moves the nearest atoms: 7 O by between 1.06 Å inwards and 0.24 Å outwards. That counts only the distance from the site, and the whole move is up to 1.65 Å. The distances that shorten by 0.4 Å or more, to under 3.6 Å, are 1 O–O from 2.84 to 1.42 Å, 1 O–O from 2.58 to 1.45 Å, 1 Hf–O from 3.94 to 3.19 Å, 1 O–Zr from 4.56 to 3.31 Å, 1 O–Zr from 4.55 to 3.45 Å, 1 O–O from 2.80 to 2.33 Å and 2 more, which may include new bonds.", "The crystal's gap in r²SCAN is 4.23 eV, and the vacancy leaves no level deep in it, and no free electrons or holes. Its empty levels lie down to about 0.3 eV under the conduction band, and its filled levels lie up to about 0.2 eV above the valence band.", "A learned potential (PET-OMat) gave DFT its first guesses. It also pushed the atoms around this vacancy to look for other minima, and found 16 low ones, of which DFT took the three lowest. One of those led DFT to the form that counts. Such a search can miss a still lower one. 18 further starting structures for DFT had a new bond or two between the vacancy's anions. Those gave no clearly lower form. Also relaxed: Zr1 from a pushed guess, 0.01 eV higher (its largest move is O's 1.65 Å and its shortest new contact is O–O at 1.42 Å); Zr2 from a pushed guess, 0.05 eV higher (its largest move is O's 1.70 Å and its shortest new contact is O–O at 1.42 Å); Zr3 from a starting structure with bonded anions, 0.63 eV higher (its largest move is O's 1.73 Å, its shortest new contact is O–O at 1.44 Å and its highest filled level lies about 0.3 eV above the valence band); Zr1 from a starting structure with bonded anions, 0.72 eV higher; Zr2 from a starting structure with bonded anions, 0.74 eV higher; Zr1 from another pushed guess, 0.88 eV higher; Zr2 from another pushed guess, 0.89 eV higher; Zr3 from another pushed guess, 1.00 eV higher; Zr1 from a starting structure with bonded anions, 1.77 eV higher; Zr2 from a starting structure with bonded anions, 1.83 eV higher; Zr3 from a starting structure with bonded anions, 1.86 eV higher; Zr1 from a starting structure with bonded anions, 1.96 eV higher; and 10 more."]}, "run_times": {"this_property": ["The learned potential PET-OMat, relaxations of a supercell with a vacancy (95 atoms, 3 defect positions): 5.5 min on 16 vCPUs (Intel Xeon).", "r²SCAN relaxation in a fixed cell, 43 runs (8 k-points): from 55 s (96 atoms, 6 steps) to 7.2 min (95 atoms, spin-polarised, 18 steps) on 16 vCPUs (AMD EPYC), summing to 2.1 h.", "r²SCAN single point, 70 runs: from 10 s (24 atoms, 72 k-points) to 2.1 min (95 atoms, 8 k-points, spin-polarised) on 16 vCPUs (AMD EPYC), summing to 90 min.", "r²SCAN single point (24 atoms, 32 k-points): 20 s on 4 vCPUs (AMD EPYC).", "r²SCAN single point, 3 runs (95 atoms, 8 k-points, spin-polarised): 4.1 to 4.5 min each on 16 vCPUs (AMD EPYC), summing to 13 min.", "Together these used 63 vCPU-hours.", "Its runs, timed or not, include those on the perfect crystal, but not any shared ones behind its element's energy."]}}